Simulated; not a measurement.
{"material": "amorphous SiO₂/largely crystalline HfO₂ with an oxide layer of 75% Ta and 25% Sc", "family": "dipole layers between amorphous silica and largely crystalline hafnia", "design": {"dopant": "Sc", "codopant": "Ta", "share": 75}, "added_cations_1e14_per_cm2": {"Sc": 1.81, "Ta": 5.44}, "method": "Learned potentials made this structure. NEP89 quenched the two films, and PET-MAD relaxed them, and then, with every mass set to 25 u, melted the middle of the stack at 5000 K, held it at 3200 K for 4.5 ps, cooled it to 1400 K in 9 ps and then to 100 K, and relaxed it. r²SCAN at 500 eV (PAW, Γ point, dipole correction) then relaxed it for up to 12 steps, towards 0.12 eV/Å. Atoms tagged 0 stayed where the potentials put them, and those tagged 2 moved as one body. The undoped stacks' and crystalline oxides' values were calculated beforehand in the DFT code, with the same PAW files. A threshold shift is the vacuum step of a blank, which is the same stack with a layer of HfO₂, less this stack's.", "check_against_measurements": "This method missed its check: for six elements, differences between mean shifts were 0.32 V off, where 0.25 was allowed and predicting no change gives 0.44. That supports a large change's direction, and not its size. The other quantities are unchecked. Measured with Sc alone, in other stacks: −0.05 V for a whole film of its oxide, with fixed charge taken out (Adachi et al., ECS Transactions 11(4), 157, 2007).", "limits": "There is no silicon channel, gate metal or fixed charge, and the layer was put at the interface by hand. The potentials have no explicit long-range electrostatics. PET-MAD's energies favour large dipoles more than r²SCAN's do, so it probably exaggerates differences between layers. The slab's free faces can set its gap. The melt's height is fixed by an assumed volume for each oxide, which the added thickness mostly repeats.", "note": "This is one small glass. Its step scatters from glass to glass by 0.6 to 1.2 V, depending on the layer, so only the mean of many is a prediction. A state's shares are as the DFT code divides it among the atoms, and another division would give other shares.", "zero_of_the_shifts": "The blank only adds HfO₂ to HfO₂, which should shift nothing, yet its vacuum step lies 0.26 ± 0.05 V from that of the stack with no layer, for an unknown cause. So the zero of these shifts is unsure by about that much, and those from the blank were mostly more negative than the measured ones. This layer's mean shift is negative from the blank and positive from the stack with no layer, so the calculation doesn't show which way it moves a threshold.", "threshold_shift_of_all_cells_V": {"mean": -0.075, "standard_error": 0.071, "cells": 124, "mean_from_the_stack_with_no_layer": 0.193}, "r2SCAN": {"vacuum_step_hafnia_less_silica_eV": -1.765, "slab_gap_eV": 3.495, "highest_filled_state_shares": {"O": 0.94, "Si": 0.0, "Hf": 0.04, "Sc": 0.0, "Ta": 0.02}, "lowest_empty_state_shares": {"O": 0.35, "Si": 0.01, "Hf": 0.06, "Sc": 0.0, "Ta": 0.59}, "threshold_shift_V": 0.799, "largest_force_left_eV_per_angstrom": 0.109, "dopants": {"Sc": {"effective_coordination_number": 4.44, "oxygen_bond_angstrom": 2.028, "share_of_its_oxygens_on_Si": 0.33, "share_of_its_oxygens_on_Hf": 0.44}, "Ta": {"effective_coordination_number": 4.91, "oxygen_bond_angstrom": 1.923, "share_of_its_oxygens_on_Si": 0.2, "share_of_its_oxygens_on_Hf": 0.52}}, "Si_O_Si_bridges": 44, "oxygens_on_one_Si": 8, "O_O_bonds": 0}, "HSE06_on_that_structure": {"vacuum_step_hafnia_less_silica_eV": -1.889, "slab_gap_eV": 4.594}, "structure_from_the_learned_potentials": {"cell_angstrom": [10.5, 10.5, 30.0], "elements": "O Si Si Si O O O Si O O O O O O O Si O O Si Si O O Si O O Si O O Si O Si O Si O Si O O O Si O O O O O Si Si O O O Si O O O O Si O O Si O O O O O Si O Si O Si Si Si O O O O Hf O O O Hf Hf O Hf O Hf Hf O O Hf O O O O Hf O O O O Hf Hf O O O Hf O O Hf O O O O Hf O Hf Hf O O Hf Hf Hf O O O O O O O O O Hf O O Hf Hf Hf Hf O O O O Hf O O O O O O O Sc O O Ta O Ta O Sc Ta O O O O O Ta O Ta O O O Ta O O", "tags": "00010101100101010011101101110001011110000001000010010101011110101100010112121211111222221212111212222222112122211212121121221211112122121122211111111111111111111111111111", "positions_angstrom": [[7.743, 0.365, 5.781], [9.655, 6.299, 8.4], [7.18, 1.645, 6.656], [5.982, 4.893, 12.013], [1.966, 5.513, 5.983], [2.673, 4.062, 9.869], [10.245, 7.582, 7.615], [2.143, 9.653, 10.532], [2.587, 0.739, 10.816], [6.762, 8.245, 5.587], [7.498, 1.3, 8.234], [0.536, 10.1, 10.867], [8.402, 5.485, 7.749], [0.758, 5.931, 18.774], [0.429, 5.288, 8.322], [7.273, 2.38, 13.298], [3.124, 0.401, 7.008], [3.268, 7.054, 7.746], [6.729, 7.543, 12.892], [1.417, 3.802, 14.675], [7.064, 5.17, 10.816], [9.973, 4.476, 6.03], [3.467, 5.151, 10.771], [2.411, 5.887, 11.715], [5.882, 6.712, 7.574], [8.5, 5.899, 11.124], [6.237, 8.959, 12.291], [7.291, 10.196, 10.317], [1.796, 0.036, 7.878], [5.55, 1.588, 6.457], [4.544, 6.226, 8.332], [2.74, 8.467, 11.388], [3.195, 3.532, 8.424], [9.172, 6.676, 9.881], [10.027, 3.348, 12.213], [6.617, 1.165, 12.447], [6.611, 3.822, 13.031], [1.057, 1.199, 8.772], [6.973, 10.341, 8.783], [4.412, 6.795, 5.448], [4.245, 4.676, 7.95], [9.366, 8.758, 5.596], [4.045, 2.17, 8.533], [4.569, 4.28, 11.572], [7.913, 9.271, 6.176], [8.308, 4.665, 6.352], [7.144, 5.593, 5.549], [2.264, 9.379, 8.923], [8.853, 2.518, 12.956], [2.872, 6.86, 6.168], [5.365, 10.351, 8.425], [4.369, 6.263, 9.94], [7.734, 9.245, 7.825], [2.854, 7.452, 13.796], [6.051, 6.814, 5.962], [0.608, 3.798, 13.3], [7.751, 3.126, 6.326], [7.216, 10.225, 11.933], [6.943, 7.735, 14.469], [8.295, 5.629, 19.833], [8.157, 7.03, 12.249], [1.903, 3.441, 7.412], [0.232, 2.364, 11.111], [0.908, 4.65, 6.889], [9.496, 4.7, 11.538], [2.083, 7.329, 12.375], [0.64, 10.018, 6.907], [0.274, 8.526, 6.415], [4.538, 0.976, 7.575], [1.017, 1.162, 10.417], [1.712, 7.989, 5.778], [8.641, 10.024, 12.583], [4.578, 3.107, 16.477], [2.28, 5.788, 22.731], [10.28, 2.172, 20.466], [10.253, 2.293, 22.525], [9.0, 0.494, 20.791], [2.281, 9.289, 22.734], [4.68, 2.509, 20.417], [4.652, 5.554, 20.451], [2.31, 2.435, 14.651], [10.163, 5.918, 20.48], [3.596, 7.335, 20.295], [3.746, 9.288, 24.132], [6.411, 0.545, 23.03], [7.526, 2.296, 22.732], [4.998, 5.794, 22.547], [6.411, 7.542, 23.03], [1.043, 0.5, 20.806], [5.041, 0.542, 24.504], [0.521, 7.561, 12.548], [7.857, 4.045, 24.548], [10.066, 9.306, 20.377], [6.212, 4.038, 20.815], [0.465, 4.039, 20.851], [7.523, 9.294, 22.735], [3.611, 9.125, 18.524], [3.746, 2.287, 24.132], [9.003, 2.293, 24.112], [10.295, 7.543, 24.479], [7.855, 0.546, 24.547], [10.252, 5.792, 22.525], [3.745, 5.788, 24.13], [4.998, 9.293, 22.548], [0.982, 7.531, 20.813], [2.072, 0.344, 18.825], [2.598, 7.537, 24.548], [8.946, 7.692, 20.659], [2.598, 4.038, 24.547], [5.042, 7.539, 24.505], [1.166, 0.538, 23.013], [9.213, 6.136, 15.276], [2.138, 7.415, 18.819], [1.166, 4.038, 23.01], [3.64, 0.75, 20.027], [2.598, 0.537, 24.553], [7.425, 4.099, 18.986], [9.003, 5.792, 24.112], [10.306, 5.649, 16.913], [0.577, 1.77, 18.573], [10.297, 4.04, 24.48], [9.448, 8.921, 15.169], [10.294, 0.542, 24.48], [5.042, 4.041, 24.506], [6.126, 7.648, 20.822], [4.999, 2.295, 22.549], [6.02, 2.136, 18.772], [6.096, 0.541, 20.924], [4.752, 9.222, 20.446], [6.012, 5.893, 18.709], [2.281, 2.286, 22.734], [7.524, 7.593, 19.164], [1.166, 7.539, 23.01], [9.002, 9.292, 24.112], [7.508, 0.66, 19.402], [7.525, 5.793, 22.733], [3.566, 4.033, 21.139], [9.228, 4.19, 17.838], [7.856, 7.542, 24.547], [6.411, 4.044, 23.031], [10.251, 9.292, 22.525], [4.287, 4.048, 18.9], [8.46, 2.579, 19.772], [0.987, 9.165, 18.816], [1.478, 10.076, 13.872], [6.742, 4.099, 17.044], [7.0, 2.136, 14.89], [10.246, 9.203, 13.246], [4.742, 5.812, 15.596], [3.494, 6.28, 17.694], [1.638, 0.781, 15.23], [2.486, 0.411, 16.864], [4.898, 4.891, 17.251], [0.44, 3.842, 15.994], [9.791, 2.393, 17.103], [8.302, 7.675, 15.781], [1.413, 7.065, 16.557], [5.672, 6.34, 12.684], [5.438, 0.374, 16.512], [2.327, 5.087, 14.856], [7.968, 1.488, 17.388], [6.235, 2.154, 16.614], [8.547, 9.434, 18.918], [5.087, 9.186, 17.151], [3.97, 8.453, 15.901], [10.426, 1.164, 15.641], [8.892, 7.051, 17.616], [3.036, 6.742, 15.519], [6.062, 9.464, 18.963], [6.658, 8.119, 17.014]]}, "structure_after_r2SCAN": {"cell_angstrom": [10.5, 10.5, 30.0], "elements": "O Si Si Si O O O Si O O O O O O O Si O O Si Si O O Si O O Si O O Si O Si O Si O Si O O O Si O O O O O Si Si O O O Si O O O O Si O O Si O O O O O Si O Si O Si Si Si O O O O Hf O O O Hf Hf O Hf O Hf Hf O O Hf O O O O Hf O O O O Hf Hf O O O Hf O O Hf O O O O Hf O Hf Hf O O Hf Hf Hf O O O O O O O O O Hf O O Hf Hf Hf Hf O O O O Hf O O O O O O O Sc O O Ta O Ta O Sc Ta O O O O O Ta O Ta O O O Ta O O", "tags": "00010101100101010011101101110001011110000001000010010101011110101100010112121211111222221212111212222222112122211212121121221211112122121122211111111111111111111111111111", "positions_angstrom": [[7.743, 0.365, 5.781], [9.655, 6.299, 8.4], [7.18, 1.645, 6.656], [6.183, 4.781, 12.07], [1.966, 5.513, 5.983], [2.759, 4.065, 9.904], [10.245, 7.582, 7.615], [2.307, 9.638, 10.536], [2.758, 0.732, 10.726], [6.762, 8.245, 5.587], [7.498, 1.3, 8.234], [0.726, 10.096, 10.966], [8.402, 5.485, 7.749], [1.297, 5.904, 18.832], [0.429, 5.288, 8.322], [7.509, 2.31, 13.347], [3.124, 0.401, 7.008], [3.268, 7.054, 7.746], [6.996, 7.422, 12.991], [1.856, 3.716, 14.682], [7.332, 5.001, 10.929], [9.973, 4.476, 6.03], [3.636, 5.112, 10.791], [2.666, 5.873, 11.806], [5.882, 6.712, 7.574], [8.728, 5.812, 11.191], [6.51, 8.861, 12.439], [7.267, 10.158, 10.329], [1.796, 0.036, 7.878], [5.55, 1.588, 6.457], [4.544, 6.226, 8.332], [2.964, 8.476, 11.389], [3.195, 3.532, 8.424], [9.245, 6.637, 9.906], [10.296, 3.338, 12.28], [6.847, 1.072, 12.54], [6.714, 3.69, 13.128], [1.057, 1.199, 8.772], [6.973, 10.341, 8.783], [4.412, 6.795, 5.448], [4.245, 4.676, 7.95], [9.366, 8.758, 5.596], [4.045, 2.17, 8.533], [4.78, 4.232, 11.52], [7.913, 9.271, 6.176], [8.308, 4.665, 6.352], [7.144, 5.593, 5.549], [2.264, 9.379, 8.923], [9.06, 2.539, 12.945], [2.872, 6.86, 6.168], [5.365, 10.351, 8.425], [4.467, 6.256, 9.938], [7.734, 9.245, 7.825], [3.268, 7.442, 13.824], [6.051, 6.814, 5.962], [0.894, 3.667, 13.4], [7.751, 3.126, 6.326], [7.41, 10.144, 11.951], [7.276, 7.51, 14.572], [8.905, 5.54, 19.904], [8.404, 6.933, 12.316], [1.903, 3.441, 7.412], [0.456, 2.356, 11.157], [0.908, 4.65, 6.889], [9.838, 4.721, 11.608], [2.398, 7.336, 12.446], [0.64, 10.018, 6.907], [0.274, 8.526, 6.415], [4.538, 0.976, 7.575], [1.17, 1.147, 10.42], [1.712, 7.989, 5.778], [8.892, 9.969, 12.47], [5.094, 2.997, 16.647], [2.96, 5.692, 22.83], [10.914, 2.078, 20.558], [10.933, 2.197, 22.623], [9.629, 0.412, 20.888], [2.961, 9.193, 22.833], [5.3, 2.424, 20.528], [5.3, 5.456, 20.576], [2.745, 2.346, 14.652], [10.777, 5.81, 20.57], [4.238, 7.235, 20.409], [4.426, 9.191, 24.23], [7.091, 0.448, 23.128], [8.206, 2.199, 22.831], [5.678, 5.697, 22.646], [7.091, 7.446, 23.129], [1.68, 0.406, 20.899], [5.721, 0.445, 24.603], [0.842, 7.57, 12.671], [8.537, 3.948, 24.647], [10.694, 9.218, 20.482], [6.86, 3.943, 20.913], [1.107, 3.944, 20.934], [8.203, 9.198, 22.833], [4.197, 9.018, 18.636], [4.426, 2.191, 24.23], [9.683, 2.196, 24.211], [10.975, 7.447, 24.578], [8.535, 0.449, 24.646], [10.932, 5.696, 22.623], [4.425, 5.691, 24.228], [5.678, 9.197, 22.647], [1.63, 7.412, 20.917], [2.684, 0.254, 18.88], [3.278, 7.441, 24.646], [9.592, 7.59, 20.742], [3.278, 3.942, 24.646], [5.722, 7.443, 24.603], [1.846, 0.442, 23.111], [9.706, 6.022, 15.321], [2.752, 7.321, 18.979], [1.846, 3.941, 23.108], [4.268, 0.669, 20.087], [3.278, 0.441, 24.651], [8.026, 4.004, 19.047], [9.683, 5.695, 24.211], [10.838, 5.604, 16.951], [1.199, 1.69, 18.665], [10.977, 3.943, 24.579], [9.752, 8.856, 15.107], [10.974, 0.446, 24.579], [5.722, 3.945, 24.604], [6.779, 7.566, 20.918], [5.679, 2.198, 22.647], [6.629, 2.06, 18.889], [6.746, 0.428, 21.02], [5.403, 9.148, 20.541], [6.591, 5.795, 18.796], [2.961, 2.19, 22.832], [8.15, 7.494, 19.248], [1.846, 7.442, 23.108], [9.682, 9.196, 24.211], [8.136, 0.574, 19.487], [8.205, 5.697, 22.831], [4.221, 3.942, 21.302], [9.784, 4.129, 17.899], [8.536, 7.446, 24.645], [7.091, 3.947, 23.129], [10.931, 9.196, 22.623], [4.865, 3.966, 19.046], [9.108, 2.49, 19.824], [1.602, 9.072, 18.924], [1.818, 10.041, 13.882], [7.274, 4.0, 17.123], [7.403, 2.044, 14.957], [10.542, 9.256, 13.192], [5.19, 5.632, 15.666], [4.008, 6.172, 17.782], [2.123, 0.68, 15.268], [3.004, 0.257, 16.895], [5.421, 4.799, 17.363], [0.986, 3.785, 16.074], [10.371, 2.328, 17.22], [8.735, 7.539, 15.787], [1.932, 6.939, 16.536], [5.913, 6.243, 12.732], [5.976, 0.269, 16.638], [2.788, 5.006, 14.757], [8.53, 1.423, 17.463], [6.761, 2.053, 16.723], [9.163, 9.341, 19.031], [5.619, 9.062, 17.231], [4.521, 8.306, 15.975], [10.943, 1.087, 15.754], [9.432, 6.991, 17.634], [3.521, 6.632, 15.505], [6.657, 9.388, 19.031], [7.181, 7.988, 17.108]]}, "run_times": ["melt and quench of 2 cells with the learned potential PET-MAD, 64 runs (170 atoms): 2,195 to 5,505 s each on 4 vCPUs (AMD EPYC, Intel Xeon).", "r²SCAN relaxation, 126 runs (170 atoms): 146 to 971 s each on 16 vCPUs (AMD EPYC, Intel Xeon).", "HSE06 single point, 4 runs (170 atoms): 446 to 531 s each on 16 vCPUs (AMD EPYC)."]}